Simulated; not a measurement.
{"formula": "Ce2SbON", "space_group": "I-4m2", "property": "electric field gradients and quadrupole couplings", "method": {"name": "r²SCAN", "program": "dft", "known_error": "In our tests on 74 crystals, 83 quadrupole couplings of various elements lay typically 10% from the measured ones, and within 25% four times in five, though small ones can be far off."}, "notes": ["The gradients are for atoms at rest. Vzz is the tensor's principal value of largest size. A coupling is the size of eQVzz/h, for the isotope's tabulated quadrupole moment Q (Stone, IAEA, INDC(NDS)-0833, 2021).", "Spin–orbit coupling is left out, which can move the gradients at and beside Ce and Sb. In our tests it moved some heavy elements' by next to nothing, and Bi's in Bi₂Se₃ by over half.", "The remaining notes are on the crystal's structure and ground state.", "The ground state's two gaps alone don't show whether spin–orbit coupling has inverted the bands.", "With spin–orbit coupling a gap in r²SCAN is usually too narrow, unless the bands are inverted, so it needn't be nearer the real one than the gap without."], "caution": "The crystal's structure or ground state is in some doubt; see the notes after the results.", "values": {"sites": {"Ce": {"Vzz_1e21_V_per_m2": null}, "Sb": {"Vzz_1e21_V_per_m2": -9.75, "asymmetry": 0.0, "Vzz_axis": "along c", "isotope": "121Sb", "quadrupole_coupling_size_MHz": 128, "highest_NQR_line_MHz": 38.4}, "O": {"Vzz_1e21_V_per_m2": 0.29, "asymmetry": 0.0, "isotope": "17O", "quadrupole_coupling_size_MHz": 0.177, "highest_NQR_line_MHz": 0.053}, "N": {"Vzz_1e21_V_per_m2": 0.4, "asymmetry": 0.0, "isotope": "14N", "quadrupole_coupling_size_MHz": 0.198, "highest_NQR_line_MHz": 0.148}}}, "structure": {"cell": {"a": 3.972, "c": 12.738}, "sites": [["Ce", "4e", 0, 0, 0.3406], ["Sb", "2a", 0, 0, 0], ["O", "2c", 0, 0.5, 0.25], ["N", "2d", 0, 0.5, 0.75]], "relaxed_in": "r²SCAN", "starting_structure": "a guess, made by putting other elements into another crystal's structure, and relaxing or resizing it with learned potentials"}, "ground_state": {"method": "r²SCAN", "program": "dft", "energy_above_hull_meV_per_atom": 6, "magnetic_order": "none"}, "notes_on_the_results": {"notes": ["In 10²¹ V/m², Vzz comes out as +9.65 (asymmetry 0.60) at Ce. That isn't given as a value, since the f shell may be partly filled, and this calculation can't be relied on for which of its orbitals are filled.", "By Löwdin's projections, Sb's p orbital along the axis of Vzz holds 1.28 electrons, and the two across it 1.22 each on average. These counts move charge from anions to cations, so they compare only between sites with like neighbours, and to about 0.03 electron. In our tests an imbalance of under 0.2 electron followed the gradient poorly.", "The remaining notes are on the crystal's structure and ground state.", "The crystal lies 6 meV per atom above another structure of this formula, one from our own calculations in space group Cmme.", "In r²SCAN, a gap as narrow as this crystal's is often half the real one, or less."]}, "run_times": {"this_property": ["r²SCAN single point with electric field gradients (5 atoms, 400 k-points): 23 s on 4 vCPUs (Intel Xeon).", "r²SCAN single point (5 atoms, 400 k-points): 21 s on 4 vCPUs (Intel Xeon).", "Together these used 2.9 vCPU-minutes."]}}